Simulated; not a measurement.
{"formula": "La5N4F", "space_group": "Immm", "property": "optical response and colour of a metal", "method": {"name": "r²SCAN", "program": "dft", "known_error": "In our tests on 21 metals, its reflectance near 633 nm missed the measured one by 4 percentage points in the median, but by 19 to 28 in copper, TiN and AuAl₂, and in an earlier test by 38 in VN."}, "notes": ["The spectrum is that of independent particles, without local fields or spin–orbit coupling. The free electrons' damping isn't calculated, but taken as 0.1 eV. The transitions between bands are smeared by 0.1 eV, and their lifetimes, which would smooth peaks and dips, are left out.", "A reflectance is a flat surface's at normal incidence, and the colour is that of its mirror reflection in daylight. They and ε are means over polarisations. The film is free-standing and has that mean ε, and the sunlight is AM1.5G. The sphere is far smaller than the wavelength, and a value for a range is a mean over photon energy. The dip is the lowest clear local minimum from 390 to 750 nm, and its place is only rough.", "r²SCAN misplaces the f levels of La, so the transitions from or to them are unreliable.", "The lowest plasmon is taken as the first energy at which ε₁ rises through zero with an ε₂ under 2, or under 5 if that zero is sharp. The strongest peak of energy loss can lie far higher."], "structure": {"cell": {"a": 3.715, "b": 5.285, "c": 18.766}, "sites": [["La", "2a", 0, 0, 0], ["La", "4i", 0, 0, 0.1996], ["La", "4i", 0, 0, 0.3907], ["N", "4j", 0.5, 0, 0.0961], ["N", "4j", 0.5, 0, 0.3052], ["F", "2d", 0.5, 0, 0.5]], "relaxed_in": "r²SCAN", "starting_structure": "a calculated one from the Alexandria database"}, "values": {"unscreened_plasma_energy_of_free_electrons_eV": 3.89, "least_unscreened_plasma_energy_over_polarisations_eV": 3.02, "polarisation_of_plasmon_and_onset": "along b", "lowest_plasmon_eV": 1.66, "interband_onset_eV": null, "width_of_clear_window_above_plasmon_eV": 0.31, "reflectance_percent": {"450 nm": 19, "550 nm": 13, "633 nm": 5, "650 nm": 4}, "permittivity_at_633_nm": {"ε1": 2.1, "ε2": 0.9}, "dip_in_reflectance": {"wavelength_nm": 660, "reflectance_percent": 4}, "interband_ε2": {"0.5 eV": 29, "0.75 eV": 6.4, "1 eV": 2.6, "1.25 eV": 1.2, "1.5 eV": 0.67, "2 eV": 0.75, "3 eV": 3.4, "5 eV": 6.0}, "colour_CIELAB": {"L*": 41, "a*": -7, "b*": -17, "C*": 18}, "sunlight_absorbed_by_an_opaque_piece_percent": 55, "daylight_through_a_10_nm_film_percent": 84, "width_of_hyperbolic_range_eV": 0.0, "absorption_of_a_small_sphere_in_water_um2_per_um3": {"400 to 700 nm": 7.8, "700 to 1350 nm": 31}, "mean_interband_ε2_from_800_to_2500_nm": 5.3}, "ground_state": {"method": "r²SCAN", "program": "dft", "energy_above_hull_meV_per_atom": 30, "magnetic_order": "none"}, "notes_on_the_results": {"notes": ["The free electrons' plasma energy is 3.89 eV (4.2 along a, 4.3 along b and 3.0 along c). The plasmon is given for light polarised along b, where the crystal conducts best. With the transitions between bands, the lowest plasmon lies at 1.66 eV, where that polarisation's ε₁ rises through zero and ε₂, with the free electrons' part, is 0.97. By axis, the lowest plasmons are: 1.71 eV along a, 1.66 eV along b and 1.78 eV along c.", "Up to 8 eV, the mean ε₂ of the transitions between bands has a local peak of 6.2 at 5.2 eV. For light polarised along b, the ε₂ of the transitions between bands is already over 1 at 0.3 eV, the lowest energy that is looked at, so no onset is given. But it falls under 1 higher up. Counting only energies below 5 eV, it stays there longest from 1.06 eV, and that stretch ends at 1.97 eV. It stays under 1 from the plasmon up to 1.97 eV, which is a clear window of 0.31 eV.", "At 633 nm, depending on the polarisation, it reflects 5% along a, 7% along b and 3% along c, a contrast of 4 points.", "Between 0.5 and 5 eV, a small sphere of it in water absorbs with its most prominent peak at 1.44 eV, where its cross-section for each volume is 97 μm² per μm³ and ε is −3.5 + 1.2i for the polarisation that absorbs most. The sphere's plasmon needs ε₁ near −3.5 and a small ε₂.", "From 1.67 eV to 1.78 eV, ε₁ is negative for one polarisation and positive for another. But to count as hyperbolic it has to be larger in size than ε₂ in both, and no such range is 0.05 eV wide. Within that stretch it comes nearest at 1.73 eV, where ε is 0.18 + 0.67i along a, 0.69 + 1.0i along b and −0.59 + 0.80i along c."]}, "run_times": {"this_property": ["r²SCAN single point with independent-particle optics (10 atoms, 336 k-points, 84-point k-mesh for the optics, 157 bands, k·p interpolation between the k-points): 2.5 min on 4 vCPUs (AMD EPYC)."]}}